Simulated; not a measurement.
{"reaction": "MnEt(CO)5 → Mn(CO)5 + Et", "what": "Loss of Et from pentacarbonyl(ethyl)manganese as a radical, in the gas", "ligands": {"Et": "ethyl", "CO": "carbonyl"}, "about": "Each species is calculated as one uncharged molecule in vacuum, in its lowest form found, whatever its form in a real solid, liquid or vapour. Molecules are chosen to fill series, and some have never been made.", "series": ["Loss of X from Mn(CO)5X as a radical, in the gas"], "method": {"program": "The DFT code, in Gaussian basis sets, with all electrons and scalar relativity (X2C).", "structures": "Shapes, conformers and spins were searched with the learned potential OrbMol-v2. The lowest few of each spin were then relaxed in PBE0-D3(BJ), which also gave the harmonic vibrations. That used x2c-TZVPPall on C and H, and the energies' basis on other atoms.", "energies": "Single points on those structures, each with a search for lower electronic states, in x2c-TZVPPall (quadruple zeta from K on) with added diffuse functions, and with no counterpoise correction. Open shells are unrestricted, and so is a singlet where that lowers it. Each species has the spin that is lowest in ωB97M-V, which is the main method. ωB97M(2) is a double hybrid. Its second-order term can fail badly for a partly filled d shell, above all in the first row.", "CCSD(T)": "On restricted Hartree–Fock orbitals, in x2c-TZVPPall, plus MP2's change on going to x2c-QZVPPall with added diffuse functions. Hf to Hg instead have cc-pwCVTZ-PP and cc-pwCVQZ-PP, with core potentials. The valence is correlated, with any shells just under it, and the rest is frozen. It isn't extrapolated to a complete basis.", "thermal_terms": "An ideal gas at 1 bar, of rigid rotors with PBE0-D3(BJ)'s unscaled harmonic vibrations. The entropy of modes under about 100 cm⁻¹ is damped by Grimme's formula. Only one conformer counts, so entropies and free energies of floppy molecules are rough. All the methods share these terms, and the spin–orbit shift.", "charges_and_bond_orders": "Intrinsic charges and spin populations come from the DFT code's own form of intrinsic atomic orbitals, and bond orders are Wiberg–Mayer indices in similar orbitals.", "spin_orbit_coupling": "Only degenerate radicals' first-order lowering is counted, from their PBE0 orbitals, or for a free atom from the DFT code's built-in PBE atom."}, "check_against_measurements": "On 30 measured transition metals' bond enthalpies (nearly all to F, Cl or methyl, and none of them to Zr or Hf), ωB97M-V is off by a mean of 18 kJ/mol (4.8%), and passes the marks that were set beforehand. Its changes between like molecules are 23% off, and 47 of the 49 clear ones have the right sign. The other methods' mean errors are PBE0-D3(BJ) 3.7%, r²SCAN-D4 6.2%, ωB97M(2) 5.3%, CCSD(T) 3.8% on 25. CCSD(T)'s leaves out 1 case with a free Cu atom or opposed spins, withheld by a rule made after this check showed that such values can be far off.", "check_of_the_search": "Of 139 random reactions that were searched again, with 2.5 times the effort and other random starts, 0 of 263 species and 2 of 32 saddles came out over 4 kJ/mol lower. The largest fall in a barrier was 41 kJ/mol (13%). The reaction enthalpies moved by a mean of 0.1 kJ/mol (0.04%). That leaves out 1 whose repeat hadn't ended.", "doubts": ["Some of these results are doubtful; see the notes after them."], "products_less_reactants": {"enthalpy_at_298_K_kJ_per_mol": {"ωB97M-V": 180.6, "PBE0-D3(BJ)": 160.7, "r²SCAN-D4": 156.4, "ωB97M(2)": 198.8, "CCSD(T)": 196.6}, "agreement": "The 5 values agree on its sign. They span 42 kJ/mol, or 24% of ωB97M-V's.", "its_parts_kJ_per_mol": {"ωB97M-V electronic energy": 195.8, "spin–orbit shift": 0.0, "PBE0-D3(BJ) zero-point energy": -19.5, "heating to 298 K": 4.2}, "PBE0-D3(BJ)_entropy_at_298_K_J_per_mol_K": 190, "ωB97M-V_Gibbs_energy_at_1_bar_kJ_per_mol": {"298 K": 124, "500 K": 85, "700 K": 46}, "D3(BJ)_dispersion's_part_of_PBE0's_value_kJ_per_mol": 13.9}, "the_broken_bond_in_PBE0-D3(BJ)": {"ligand": "Et", "distances_Å": {"Mn–C": 2.191}, "bond_order": 0.47, "relaxed_force_constant_N_per_m": 127, "ligand's_intrinsic_charge_e": -0.23, "ligand's_Bader_charge_e": -0.21, "electronic_energy_to_part_the_unrelaxed_fragments_kJ_per_mol": 216, "their_relaxation_afterwards_kJ_per_mol": {"the rest": -4, "the ligand": -36}}, "ceilings_on_the_rate": {"method": "A rough ceiling, as no path was searched: the equilibrium constant, times the rate at which the two products would rejoin if every collision of hard spheres 5 Å across did so, and at most kT/h. A barrier to rejoining, a change of spin or the need to line up makes the real rate lower, perhaps by powers of ten. It's the forward rate alone, in the high-pressure limit, so a small molecule at a reactor's pressure can be far slower, and a surface far faster. The rates aren't checked against measurements, and an error of 10 kJ/mol changes one 8-fold at 300 °C. The methods share their entropies, whose error can be tenfold too, and isn't in the spread.", "200 °C": {"log10_of_the_rate_per_s": {"ωB97M-V": -0.1, "PBE0-D3(BJ)": 2.1, "r²SCAN-D4": 2.6, "ωB97M(2)": -2.1, "CCSD(T)": -1.8}, "spread_across_methods_in_powers_of_ten": 4.7, "in_ωB97M-V": {"set_by": "the products' parting", "ΔH_kJ_per_mol": 180, "log10_of_the_prefactor_of_exp(−ΔH/RT)_per_s": 19.9}}, "300 °C": {"log10_of_the_rate_per_s": {"ωB97M-V": 3.4, "PBE0-D3(BJ)": 5.2, "r²SCAN-D4": 5.6, "ωB97M(2)": 1.7, "CCSD(T)": 1.9}, "spread_across_methods_in_powers_of_ten": 3.9, "in_ωB97M-V": {"set_by": "the products' parting", "ΔH_kJ_per_mol": 180, "log10_of_the_prefactor_of_exp(−ΔH/RT)_per_s": 19.8}}, "400 °C": {"log10_of_the_rate_per_s": {"ωB97M-V": 5.8, "PBE0-D3(BJ)": 7.4, "r²SCAN-D4": 7.7, "ωB97M(2)": 4.4, "CCSD(T)": 4.6}, "spread_across_methods_in_powers_of_ten": 3.3, "in_ωB97M-V": {"set_by": "the products' parting", "ΔH_kJ_per_mol": 179, "log10_of_the_prefactor_of_exp(−ΔH/RT)_per_s": 19.7}}}, "species": [{"species": "MnEt(CO)5", "name": "pentacarbonyl(ethyl)manganese", "formula": "C7H5MnO5", "spin": "singlet", "spins_tried": ["singlet", "triplet", "quintet"], "starts_relaxed": {"by the learned potential": 34, "by DFT, until clearly higher": 3}, "in_PBE0-D3(BJ)": {"bonds_to_the_centre": [{"ligand": "Et", "count": 1, "distances_Å": {"Mn–C": 2.191}, "bond_order": 0.47, "relaxed_force_constant_N_per_m": 127, "ligand's_intrinsic_charge_e": -0.23}, {"ligand": "CO", "count": 4, "distances_Å": {"Mn–C": 1.827}, "bond_order": 0.75, "relaxed_force_constant_N_per_m": 269, "ligand's_intrinsic_charge_e": -0.05}, {"ligand": "CO", "count": 1, "distances_Å": {"Mn–C": 1.808}, "bond_order": 0.86, "relaxed_force_constant_N_per_m": 298, "ligand's_intrinsic_charge_e": -0.08}], "angles_degrees": {"C–Mn–C": [82, 89, 90, 91, 93, 94, 98, 164, 173, 176]}, "centre's_charge_e": {"intrinsic": 0.47, "Bader": 0.98}, "dipole_moment_D": 0.44, "highest_filled_level_eV": -7.45, "orbital_gap_eV": 6.4, "zero_point_energy_kJ_per_mol": 288.0, "entropy_at_298_K_J_per_mol_K": 502, "strongest_harmonic_infrared_bands_[cm⁻¹,km/mol]": [[689, 94], [712, 394], [2104, 892], [2116, 2960], [2204, 85]], "atoms_Å": "Mn 0.000 0.000 0.000; C -0.091 0.567 -3.119; C -0.838 0.859 -1.833; H 0.934 0.943 -3.098; H -0.590 1.043 -3.970; H -0.042 -0.503 -3.336; H -1.866 0.503 -1.911; H -0.904 1.937 -1.679; C -1.092 -1.394 -0.447; O -1.784 -2.227 -0.792; C -1.420 0.870 0.764; O -2.314 1.425 1.192; C 0.954 1.558 -0.010; O 1.520 2.540 -0.087; C 1.349 -0.795 -0.950; O 2.186 -1.289 -1.537; C 0.605 -0.653 1.573; O 0.980 -1.060 2.569"}}, {"species": "Mn(CO)5", "name": "pentacarbonylmanganese", "formula": "C5MnO5", "spin": "doublet", "⟨S²⟩_in_ωB97M-V": 0.757, "spins_tried": ["doublet", "quartet"], "starts_relaxed": {"by the learned potential": 21, "by DFT, until clearly higher": 2}, "in_PBE0-D3(BJ)": {"bonds_to_the_centre": [{"ligand": "CO", "count": 4, "distances_Å": {"Mn–C": 1.841}, "bond_order": 0.79, "relaxed_force_constant_N_per_m": 255, "ligand's_intrinsic_charge_e": -0.08}, {"ligand": "CO", "count": 1, "distances_Å": {"Mn–C": 1.802}, "bond_order": 0.86, "relaxed_force_constant_N_per_m": 282, "ligand's_intrinsic_charge_e": -0.11}], "angles_degrees": {"C–Mn–C": [89, 96, 167]}, "centre's_charge_e": {"intrinsic": 0.44, "Bader": 0.93}, "centre's_intrinsic_spin_population": 0.58, "dipole_moment_D": 0.68, "highest_filled_level_eV": -6.46, "orbital_gap_eV": 2.96, "zero_point_energy_kJ_per_mol": 112.8, "entropy_at_298_K_J_per_mol_K": 437, "strongest_harmonic_infrared_bands_[cm⁻¹,km/mol]": [[476, 51], [562, 4], [677, 230], [688, 122], [2100, 4648]], "atoms_Å": "Mn 0.000 0.000 0.000; C 1.681 0.532 -0.528; O 2.715 0.863 -0.866; C -0.829 0.385 -1.553; O -1.353 0.628 -2.535; C -1.492 -0.619 0.882; O -2.421 -0.999 1.416; C -0.251 1.648 0.781; O -0.411 2.669 1.254; C 0.440 -1.736 -0.426; O 0.706 -2.806 -0.701"}}, {"species": "Et", "name": "ethyl radical", "formula": "C2H5", "smiles": "[CH2]C", "spin": "doublet", "⟨S²⟩_in_ωB97M-V": 0.753}], "notes_on_the_results": {"doubts": ["CCSD(T) is unsure for Mn(CO)5, whose T1 diagnostic is 0.041."]}, "run_times": ["search over shapes, conformers and spins, with the learned potential OrbMol-v2, 3 runs (7 to 18 atoms): 14 to 142 s each on 4 vCPUs (AMD EPYC, Intel Xeon).", "PBE0-D3(BJ) relaxations and vibrations, in the DFT code, 2 runs (11 to 18 atoms): 426 to 1,407 s each on 8 vCPUs (AMD EPYC).", "single points in four functionals, with PBE0's charges and bond orders, in the DFT code, 2 runs (11 to 18 atoms): 73 to 322 s each on 8 vCPUs (AMD EPYC).", "PBE0-D3(BJ) relaxations and vibrations, in the DFT code (7 atoms): 20 s on 4 vCPUs (AMD EPYC).", "single points in four functionals, with PBE0's charges and bond orders, in the DFT code (7 atoms): 19 s on 4 vCPUs (AMD EPYC).", "CCSD(T) in a triple-zeta basis, and MP2 in a quadruple-zeta one, in the DFT code (18 atoms): 40 s on one H200.", "CCSD(T) in a triple-zeta basis, and MP2 in a quadruple-zeta one, in the DFT code, in which at least one calculation stopped for want of memory (11 atoms): 581 s on 16 vCPUs (AMD EPYC).", "CCSD(T) in a triple-zeta basis, and MP2 in a quadruple-zeta one, in the DFT code (11 atoms): 1,425 s on 32 vCPUs (AMD EPYC).", "CCSD(T) in a triple-zeta basis, and MP2 in a quadruple-zeta one, in the DFT code (7 atoms): 9 s on 4 vCPUs (AMD EPYC).", "PBE0-D3(BJ) single points of the two unrelaxed fragments, in the DFT code (11 atoms): 13 s on 8 vCPUs (AMD EPYC)."]}